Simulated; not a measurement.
{"series": "Guests put into the same voids of amorphous Hf₄₁Si₁₁N₄₈, in which only the guest changes", "guest": "Ru", "host": "amorphous Hf₄₁Si₁₁N₄₈", "what": "One extra Ru atom, put in turn into each cell's roomiest void and the roomiest that lies 4.5 Å or more from that, and the lowest way that was found out of the place in which it comes to rest. That can be the site of a host atom, which it has pushed away. These are single hops, often uphill or with neighbours moving too, and not a path across the film.", "method": "Plane-wave PAW DFT in our DFT code, in neutral cells at the host's own lattice, with a Gaussian smearing of 0.1 eV and no vibrational terms. r²SCAN relaxed the atoms to about 0.025 eV/Å, and ran climbing-image elastic bands to 0.06, at the one k-point (¼, ¼, ¼) and without the program's default test that a top has only one unstable direction. Its energies are single points with a search for lower electronic states, on a shifted 2×2×2 mesh, with a smooth cutoff centred on 510 eV, and are extrapolated to no smearing. PBEsol and RPBE have the same structures, scaled to the host's volume in that functional, with no relaxation or search of their own, so a very low barrier can come out negative. They start from r²SCAN's state, or for a foreign guest from V to Ni afresh, with a moment on it.", "search": "The learned potential PET-MAD-S 1.6 let the guest fall, up to six times, to any lower state that it found within 2 Å or behind a barrier under 0.3 eV. It then pulled it in up to 16 directions until it rested in a well 2 Å or more away, and relaxed up to six of those paths. r²SCAN ran up to four of the lowest. From r²SCAN's start, another learned potential then made bands to up to 32 points around the guest, and r²SCAN ran up to three of the lowest. Where r²SCAN met a lower start, both searches proposed again from there, for up to six rounds in all. r²SCAN's lowest band from the last start that moves the guest 1.8 Å or more is given, with any that ends in a well preferred.", "definitions": "The solution energy is the cell's with the guest, less the host's and that of an atom of the guest's element. Where the host relaxed to a lower state once the guest was taken out, that state is the reference (host_settled_by_eV). The barrier is the path's top over its start, and the top over the element is the sum of those two. Any settling of the glass along the path counts in its top and end. An element's reference is its crystal, relaxed in each functional: hexagonal close-packed Ru. A rate is (kT/h) exp(−barrier/kT), with that prefactor assumed, for a guest that is already at the start. It ignores the hop back, and so is no rate of diffusion. Neighbours lie within 0.45 Å of the sum of the two covalent radii. Charges and volumes are Bader's, and are null where the program warned of unstable basins at or beside the guest, and for Be, whose charges proved erratic. Moments are Hirshfeld's, and in a host that is otherwise no magnet a small one on the cell alone may be an artefact. atoms_near lists those within 3.6 Å of the guest, by their x, y and z from it in Å. band is at the one k-point, and gives each image's distance of the guest from its start in Å, and its energy in eV. Of the other bands, an unfinished one was usually stopped as too high, so its top is no saddle, and one to no well ends under 0.05 eV below its top. band's_warnings are the program's own codes. estimated_change_at_a_relaxed_volume_eV comes from the pressures and the bulk modulus, and isn't included in any value.", "lab_check": "This missed its check. It rests on three loose measurements of Cu's activation energy, with a mark of 25% on average. The last probably includes the energy of solution, and our mean top over the element is 58% under it. We found no value that we could use for amorphous Ta–N, Ta–Si–N, Ti–Si–N, W–N or a carbide. In 32 scored cases in metallic glasses the same barrier was on average 53% off, and too low in all. So these single hops' barriers and rates shouldn't be taken for those of long-range diffusion. No solution energy was checked.", "known_errors": "Sites differ, so in nitrides and carbides a case's mean solution energy has a standard error of about 0.24 eV (34% of its typical size), and its mean barrier one of 0.23 eV (18%). In other hosts those are 0.16 eV (26%) and 0.18 eV (16%). A missed path leaves a barrier too high, and a missed site leaves a solution energy too high and usually its barrier too low. A settling of the glass that no run exposed counts as binding, and leaves a solution energy too low. The later rounds of the search lowered the first round's top by over 0.1 eV in 161 of 791 voids. In 5% of hops the motion across the top is chiefly the host's, so the barrier of the guest's own step may differ. In 15 cases, a search twice as hard from another seed moved 90 solution energies by a mean of 0.24 eV (31% of their mean size): 22 down and 14 up by over 0.1 eV, and at worst by 2.0. It moved 88 barriers by a mean of 0.29 eV (22% of their mean size): 22 down and 24 up by over 0.1 eV, and at worst by 2.5. It moved those 15 cases' mean barriers by a mean of 0.16 eV (12% of their mean size). Going from the one k-point to the mesh moved 1309 barriers of voids and vacancies by a mean of 0.05 eV (5% of their mean size), and a 3×3×3 mesh then moved 16 voids' barriers by a mean of 0.02 eV (1% of their mean size). VASP's r²SCAN, on the same structures, differed from 23 barriers by a mean of 0.005 eV (0.5% of their mean size). The test of a top's order left 13 voids' barriers unchanged, 12 of them in metallic glasses. Three more, in trial cells of nitrides, gave no comparison, as the repeat found a lower start. No larger cell was tried.", "the_host": {"cells": "3 periodic cells with no surface, chosen from four or five for a low energy and no strong Bragg peak, though so small a cell can be partly ordered or demixed. Learned potentials quenched them from the melt (NEP89, under 1 GPa, at about 600 K/ps; PET-MAD-S 1.6 at about 300 K/ps), with springs to keep hot anions from pairing. The learned PET-MAD-S 1.6 annealed each briefly and kept whichever of 430 or more local disturbances, swaps of unlike atoms among them, lowered it, and r²SCAN relaxed it to about zero stress. Such a glass can still settle further, and a deposited film can be more porous, less pure or crystalline.", "atoms_in_a_cell": {"Hf": 46, "N": 54, "Si": 12}, "in_r²SCAN_without_spin": {"density_g_cm3": 9.89, "one_cell's_rough_bulk_modulus_GPa": 170, "states_at_the_Fermi_level_per_eV_and_atom": 0.15, "mean_Bader_charges_e": {"Hf": 2.19, "N": -1.85, "Si": -0.09}}}, "over_the_voids": {"solution_energy_eV": {"count": 6, "r²SCAN's_range": [-1.15, 0.96], "r²SCAN's_standard_error": 0.36, "methods'_agreement_beyond_0.05_eV": {"on_each_member's_sign": {"agree": 6, "disagree": 0}, "on_each_pair's_order": {"agree": 14, "disagree": 1}}}, "barrier_eV": {"count": 6, "r²SCAN's_range": [0.98, 3.12], "r²SCAN's_standard_error": 0.3, "methods'_agreement_beyond_0.05_eV": {"on_each_member's_sign": {"agree": 6, "disagree": 0}, "on_each_pair's_order": {"agree": 9, "disagree": 4, "too_close_to_tell": 2}}}, "top_over_the_element_eV": {"count": 6, "r²SCAN's_range": [0.27, 2.42], "r²SCAN's_standard_error": 0.35, "methods'_agreement_beyond_0.05_eV": {"on_each_member's_sign": {"agree": 6, "disagree": 0}, "on_each_pair's_order": {"agree": 13, "disagree": 2}}}}, "voids": [{"cell": 1, "took_the_site_of_a_host_atom": "Si", "solution_energy_eV": {"r²SCAN": -1.15, "PBEsol": -1.07, "RPBE": -0.9}, "barrier_eV": {"r²SCAN": 1.42, "PBEsol": 1.49, "RPBE": 1.34}, "top_over_the_element_eV": {"r²SCAN": 0.27, "PBEsol": 0.42, "RPBE": 0.44}, "end_over_start_eV": {"r²SCAN": 0.86, "PBEsol": 0.88, "RPBE": 0.89}, "log10_of_the_hop's_rate_per_s": {"100 °C": {"r²SCAN": -6.3, "PBEsol": -7.3, "RPBE": -5.2, "spread": 2.1}, "400 °C": {"r²SCAN": 2.5, "PBEsol": 2.0, "RPBE": 3.1, "spread": 1.1}}, "in_r²SCAN": {"start's_distance_from_the_void_Å": 2.2, "at_the_start": {"neighbours": {"Hf": {"count": 5, "shortest_Å": 2.84, "mean_Å": 3.05}, "N": {"count": 1, "shortest_Å": 2.14, "mean_Å": 2.14}, "Si": {"count": 3, "shortest_Å": 2.26, "mean_Å": 2.31}}, "charge_e": -1.14, "volume_Å³": 23.1, "moment_μB": 0.0}, "host_atoms_displaced_over_1_Å_at_the_start": {"Hf": 2, "Si": 3}, "rise_in_the_cell's_pressure_on_insertion_GPa": 0.12, "estimated_change_at_a_relaxed_volume_eV": {"solution_energy": 0.0, "barrier": 0.0}, "at_the_top": {"neighbours": {"Hf": {"count": 4, "shortest_Å": 2.81, "mean_Å": 3.01}, "Si": {"count": 5, "shortest_Å": 2.28, "mean_Å": 2.47}}, "charge_e": -1.35, "volume_Å³": 21.6, "moment_μB": 0.0, "atoms_near": "Si -1.92 -1.23 0.02; Si 2.28 -0.17 -0.58; Si -0.62 1.17 -2.11; Si 1.14 -1.05 2.02; Si -0.03 -2.64 0.45; Hf -0.19 -1.54 -2.34; Hf -0.86 2.24 1.62; Hf 2.02 2.32 0.55; Hf -1.70 -0.72 2.64; N 1.09 1.99 2.46; N 0.28 3.51 0.37; N 0.21 0.40 -3.54"}, "moving_most_across_the_top": "the guest", "at_the_end": {"neighbours": {"Hf": {"count": 6, "shortest_Å": 2.91, "mean_Å": 3.18}, "N": {"count": 1, "shortest_Å": 2.48, "mean_Å": 2.48}, "Si": {"count": 4, "shortest_Å": 2.33, "mean_Å": 2.4}}, "charge_e": -1.13, "volume_Å³": 20.9, "moment_μB": 0.0}, "jump_Å": 2.23, "neighbours_left_behind": 4, "other_atoms_that_moved_over_1_Å": ["Si 1.4"], "band": [[0.0, 0.0], [0.1, 0.36], [0.1, 0.31], [0.5, 1.09], [1.2, 1.45], [1.7, 1.27], [1.9, 1.11], [2.1, 1.17], [2.5, 1.0], [2.5, 0.88], [2.2, 0.95]], "band's_warnings": ["neb_end_point"], "other_bands'_tops_eV": ["1.47", "1.86 (unfinished)", "1.93 (unfinished)", "1.94 (unfinished)", "1.97 (unfinished)"], "moved_with_spin": false, "rise_in_the_cell's_pressure_from_start_to_top_GPa": 0.28}}, {"cell": 1, "solution_energy_eV": {"r²SCAN": -0.97, "PBEsol": -0.6, "RPBE": -0.68}, "barrier_eV": {"r²SCAN": 1.62, "PBEsol": 0.95, "RPBE": 1.32}, "top_over_the_element_eV": {"r²SCAN": 0.65, "PBEsol": 0.35, "RPBE": 0.63}, "end_over_start_eV": {"r²SCAN": 0.32, "PBEsol": -0.02, "RPBE": 0.22}, "log10_of_the_hop's_rate_per_s": {"100 °C": {"r²SCAN": -9.0, "PBEsol": 0.0, "RPBE": -4.9, "spread": 9.0}, "400 °C": {"r²SCAN": 1.0, "PBEsol": 6.0, "RPBE": 3.3, "spread": 5.0}}, "in_r²SCAN": {"start's_distance_from_the_void_Å": 4.3, "at_the_start": {"neighbours": {"Hf": {"count": 5, "shortest_Å": 2.61, "mean_Å": 3.09}, "Si": {"count": 4, "shortest_Å": 2.28, "mean_Å": 2.4}}, "charge_e": -1.55, "volume_Å³": 23.4, "moment_μB": 0.0}, "host_atoms_displaced_over_1_Å_at_the_start": {"Si": 2}, "rise_in_the_cell's_pressure_on_insertion_GPa": 1.14, "estimated_change_at_a_relaxed_volume_eV": {"solution_energy": -0.04, "barrier": 0.03}, "at_the_top": {"neighbours": {"Hf": {"count": 5, "shortest_Å": 2.77, "mean_Å": 2.96}, "N": {"count": 1, "shortest_Å": 2.12, "mean_Å": 2.12}, "Si": {"count": 4, "shortest_Å": 2.29, "mean_Å": 2.55}}, "charge_e": -1.08, "volume_Å³": 20.6, "moment_μB": 0.0}, "moving_most_across_the_top": "the guest", "at_the_end": {"neighbours": {"Hf": {"count": 5, "shortest_Å": 2.78, "mean_Å": 2.97}, "N": {"count": 1, "shortest_Å": 2.11, "mean_Å": 2.11}, "Si": {"count": 3, "shortest_Å": 2.29, "mean_Å": 2.35}}, "charge_e": -1.12, "volume_Å³": 22.2, "moment_μB": 0.0}, "jump_Å": 2.54, "neighbours_left_behind": 6, "other_atoms_that_moved_over_1_Å": ["Si 1.9", "Si 1.4", "Si 1.1", "Si 1.1", "Hf 1.1"], "band": [[0.0, 0.0], [0.8, 0.48], [1.1, 0.68], [1.1, 0.48], [1.1, 0.73], [1.7, 1.63], [2.5, 0.33]], "other_bands'_tops_eV": ["2.05", "1.31 (to no well)", "2.48 (unfinished)", "2.49 (unfinished)"], "moved_with_spin": false, "rise_in_the_cell's_pressure_from_start_to_top_GPa": -0.67}}, {"cell": 2, "solution_energy_eV": {"r²SCAN": 0.57, "PBEsol": 0.59, "RPBE": 0.79}, "barrier_eV": {"r²SCAN": 1.51, "PBEsol": 1.55, "RPBE": 1.45}, "top_over_the_element_eV": {"r²SCAN": 2.08, "PBEsol": 2.14, "RPBE": 2.24}, "end_over_start_eV": {"r²SCAN": 0.72, "PBEsol": 0.9, "RPBE": 0.76}, "log10_of_the_hop's_rate_per_s": {"100 °C": {"r²SCAN": -7.6, "PBEsol": -8.1, "RPBE": -6.6, "spread": 1.5}, "400 °C": {"r²SCAN": 1.8, "PBEsol": 1.5, "RPBE": 2.3, "spread": 0.8}}, "in_r²SCAN": {"start's_distance_from_the_void_Å": 0.9, "at_the_start": {"neighbours": {"Hf": {"count": 8, "shortest_Å": 2.55, "mean_Å": 3.1}, "N": {"count": 3, "shortest_Å": 2.19, "mean_Å": 2.2}}, "charge_e": -0.45, "volume_Å³": 22.1, "moment_μB": 0.0}, "host_atoms_displaced_over_1_Å_at_the_start": {}, "rise_in_the_cell's_pressure_on_insertion_GPa": 0.59, "estimated_change_at_a_relaxed_volume_eV": {"solution_energy": -0.01, "barrier": -0.02}, "at_the_top": {"neighbours": {"Hf": {"count": 6, "shortest_Å": 2.49, "mean_Å": 2.76}, "N": {"count": 3, "shortest_Å": 2.11, "mean_Å": 2.21}}, "charge_e": -0.45, "volume_Å³": 20.2, "moment_μB": 0.0, "atoms_near": "N -1.83 -0.31 1.00; N 1.49 -1.62 0.44; N 1.94 1.08 0.56; Hf 0.70 2.21 -0.92; Hf -2.20 -0.29 -1.16; Hf -0.39 -2.04 1.61; Hf -0.18 1.60 2.10; N 0.55 -0.30 2.72; N 1.63 0.54 -2.31; Hf 2.74 -0.51 -0.85; Hf 2.55 -0.36 2.19; N -0.10 3.41 0.60; N -1.62 0.58 -3.07"}, "moving_most_across_the_top": "the guest", "at_the_end": {"neighbours": {"Hf": {"count": 7, "shortest_Å": 2.47, "mean_Å": 2.86}, "N": {"count": 4, "shortest_Å": 2.22, "mean_Å": 2.25}}, "charge_e": -0.45, "volume_Å³": 20.3, "moment_μB": 0.0}, "jump_Å": 1.89, "neighbours_left_behind": 6, "other_atoms_that_moved_over_1_Å": [], "band": [[0.0, 0.0], [0.1, 0.01], [0.3, 0.5], [0.5, 1.41], [0.7, 1.31], [0.8, 0.97], [1.0, 1.03], [1.4, 1.47], [1.8, 0.81], [1.9, 0.67], [1.9, 0.71]], "band's_warnings": ["neb_end_point"], "other_bands'_tops_eV": ["1.92 (unfinished)", "2.65 (unfinished)", "2.79 (unfinished)", "2.82 (unfinished)"], "moved_with_spin": false, "rise_in_the_cell's_pressure_from_start_to_top_GPa": 0.37}}, {"cell": 2, "solution_energy_eV": {"r²SCAN": 0.96, "PBEsol": 0.94, "RPBE": 0.98}, "barrier_eV": {"r²SCAN": 0.98, "PBEsol": 0.95, "RPBE": 1.07}, "top_over_the_element_eV": {"r²SCAN": 1.94, "PBEsol": 1.9, "RPBE": 2.05}, "end_over_start_eV": {"r²SCAN": 0.67, "PBEsol": 0.7, "RPBE": 0.82}, "log10_of_the_hop's_rate_per_s": {"100 °C": {"r²SCAN": -0.4, "PBEsol": 0.0, "RPBE": -1.5, "spread": 1.5}, "400 °C": {"r²SCAN": 5.8, "PBEsol": 6.0, "RPBE": 5.2, "spread": 0.8}}, "in_r²SCAN": {"start's_distance_from_the_void_Å": 2.3, "at_the_start": {"neighbours": {"Hf": {"count": 6, "shortest_Å": 2.5, "mean_Å": 2.83}, "N": {"count": 2, "shortest_Å": 2.07, "mean_Å": 2.12}, "Si": {"count": 2, "shortest_Å": 2.3, "mean_Å": 2.61}}, "charge_e": -1.01, "volume_Å³": 19.6, "moment_μB": 0.0}, "host_atoms_displaced_over_1_Å_at_the_start": {}, "rise_in_the_cell's_pressure_on_insertion_GPa": 1.66, "estimated_change_at_a_relaxed_volume_eV": {"solution_energy": -0.08, "barrier": 0.05}, "at_the_top": {"neighbours": {"Hf": {"count": 6, "shortest_Å": 2.54, "mean_Å": 2.96}, "N": {"count": 4, "shortest_Å": 2.1, "mean_Å": 2.28}, "Si": {"count": 1, "shortest_Å": 2.55, "mean_Å": 2.55}}, "charge_e": -0.42, "volume_Å³": 21.0, "moment_μB": 0.0}, "moving_most_across_the_top": "the guest", "at_the_end": {"neighbours": {"Hf": {"count": 6, "shortest_Å": 2.62, "mean_Å": 2.9}, "N": {"count": 2, "shortest_Å": 2.13, "mean_Å": 2.14}, "Si": {"count": 1, "shortest_Å": 2.89, "mean_Å": 2.89}}, "charge_e": -0.59, "volume_Å³": 21.7, "moment_μB": 0.0}, "jump_Å": 2.25, "neighbours_left_behind": 5, "other_atoms_that_moved_over_1_Å": [], "band": [[0.0, 0.0], [0.3, 0.51], [0.8, 0.87], [1.1, 0.83], [1.4, 0.96], [1.8, 0.94], [2.2, 0.68]], "other_bands'_tops_eV": ["0.96", "0.96", "1.86 (unfinished)", "2.83 (unfinished)"], "moved_with_spin": false, "rise_in_the_cell's_pressure_from_start_to_top_GPa": -0.6}}, {"cell": 3, "solution_energy_eV": {"PBEsol": 0.38, "RPBE": 0.36}, "barrier_eV": {"PBEsol": 1.07, "RPBE": 1.43}, "top_over_the_element_eV": {"PBEsol": 1.45, "RPBE": 1.79}, "end_over_start_eV": {"PBEsol": 1.01, "RPBE": 1.13}, "log10_of_the_hop's_rate_per_s": {"100 °C": {"r²SCAN": -7.6, "PBEsol": -1.6, "RPBE": -6.4, "spread": 6.0}, "400 °C": {"r²SCAN": 1.8, "PBEsol": 5.1, "RPBE": 2.4, "spread": 3.3}}, "in_r²SCAN": {"start's_distance_from_the_void_Å": 0.4, "at_the_start": {"neighbours": {"Hf": {"count": 7, "shortest_Å": 2.63, "mean_Å": 3.0}, "N": {"count": 2, "shortest_Å": 2.21, "mean_Å": 2.29}, "Si": {"count": 2, "shortest_Å": 2.51, "mean_Å": 2.51}}, "charge_e": -0.61, "volume_Å³": 18.8, "moment_μB": 0.0}, "host_atoms_displaced_over_1_Å_at_the_start": {"Si": 1}, "rise_in_the_cell's_pressure_on_insertion_GPa": 0.75, "estimated_change_at_a_relaxed_volume_eV": {"solution_energy": -0.01, "barrier": 0.01}, "at_the_top": {"neighbours": {"Hf": {"count": 8, "shortest_Å": 2.4, "mean_Å": 3.27}, "N": {"count": 2, "shortest_Å": 2.24, "mean_Å": 2.31}, "Si": {"count": 2, "shortest_Å": 2.5, "mean_Å": 2.52}}, "charge_e": -0.47, "volume_Å³": 20.0, "moment_μB": 0.4, "cell's_moment_μB": 0.5, "moment's_size_in_each_method_μB": {"r²SCAN": 0.4, "PBEsol": 0.0, "RPBE": 0.0}}, "moving_most_across_the_top": "the guest", "at_the_end": {"neighbours": {"Hf": {"count": 5, "shortest_Å": 2.47, "mean_Å": 3.1}, "N": {"count": 2, "shortest_Å": 2.12, "mean_Å": 2.16}, "Si": {"count": 2, "shortest_Å": 2.28, "mean_Å": 2.37}}, "charge_e": -0.74, "volume_Å³": 22.0, "moment_μB": 0.0}, "jump_Å": 2.01, "neighbours_left_behind": 6, "other_atoms_that_moved_over_1_Å": ["Si 1.7"], "band": [[0.0, 0.0], [0.3, 0.17], [0.3, 0.38], [0.4, 0.55], [1.1, 1.44], [1.7, 1.0], [2.0, 1.07]], "band's_warnings": ["neb_end_point"], "other_bands'_tops_eV": ["1.56", "1.64 (unfinished)", "1.65 (unfinished)", "1.68 (unfinished)", "2.14 (unfinished)"], "moved_with_spin": false, "rise_in_the_cell's_pressure_from_start_to_top_GPa": -0.53}}, {"cell": 3, "solution_energy_eV": {"r²SCAN": -0.7, "PBEsol": -0.81, "RPBE": -0.38}, "barrier_eV": {"r²SCAN": 3.12, "PBEsol": 2.86, "RPBE": 2.79}, "top_over_the_element_eV": {"r²SCAN": 2.42, "PBEsol": 2.05, "RPBE": 2.41}, "end_over_start_eV": {"r²SCAN": 2.99, "PBEsol": 2.66, "RPBE": 2.68}, "log10_of_the_hop's_rate_per_s": {"100 °C": {"r²SCAN": -29.2, "PBEsol": -25.8, "RPBE": -24.8, "spread": 4.4}, "400 °C": {"r²SCAN": -10.2, "PBEsol": -8.3, "RPBE": -7.7, "spread": 2.5}}, "in_r²SCAN": {"start's_distance_from_the_void_Å": 1.7, "at_the_start": {"neighbours": {"Hf": {"count": 6, "shortest_Å": 2.62, "mean_Å": 3.02}, "N": {"count": 1, "shortest_Å": 2.17, "mean_Å": 2.17}, "Si": {"count": 2, "shortest_Å": 2.34, "mean_Å": 2.36}}, "charge_e": -1.17, "volume_Å³": 22.1, "moment_μB": 0.1, "cell's_moment_μB": 0.1}, "host_atoms_displaced_over_1_Å_at_the_start": {"N": 1, "Si": 1}, "rise_in_the_cell's_pressure_on_insertion_GPa": -0.01, "estimated_change_at_a_relaxed_volume_eV": {"solution_energy": 0.0, "barrier": -0.01}, "at_the_top": {"neighbours": {"Hf": {"count": 6, "shortest_Å": 2.42, "mean_Å": 2.99}, "N": {"count": 1, "shortest_Å": 2.37, "mean_Å": 2.37}, "Si": {"count": 1, "shortest_Å": 2.29, "mean_Å": 2.29}}, "charge_e": -1.05, "volume_Å³": 22.8, "moment_μB": 0.0, "atoms_near": "Si 0.72 0.77 2.04; N -0.95 -1.05 -1.90; Hf 1.41 1.24 -1.53; Hf -2.43 0.06 -0.89; Hf 0.81 -2.11 -1.34; N -1.81 2.15 -0.01; N -0.06 -3.00 0.40; Hf 3.21 -0.85 0.07; Hf -2.01 1.00 2.53; N 2.71 -0.60 -2.02; N -0.29 2.22 2.69; N 0.11 1.66 -3.15; N 3.12 1.72 -0.30; N 0.78 3.33 -1.07"}, "moving_most_across_the_top": "the guest", "at_the_end": {"neighbours": {"Hf": {"count": 7, "shortest_Å": 2.41, "mean_Å": 3.02}, "N": {"count": 2, "shortest_Å": 2.3, "mean_Å": 2.37}, "Si": {"count": 1, "shortest_Å": 2.28, "mean_Å": 2.28}}, "charge_e": -1.1, "volume_Å³": 22.5, "moment_μB": 0.0}, "jump_Å": 2.6, "neighbours_left_behind": 5, "other_atoms_that_moved_over_1_Å": ["Hf 1.5", "Si 1.5"], "band": [[0.0, 0.0], [0.1, 0.37], [0.1, 0.63], [0.1, 0.56], [0.2, 1.22], [0.3, 1.52], [0.8, 1.61], [1.4, 1.91], [1.8, 2.55], [2.4, 3.12], [2.6, 3.01]], "other_bands'_tops_eV": ["3.36", "3.44", "3.13 (to no well)", "3.43 (unfinished)", "3.57 (unfinished)", "3.57 (unfinished)"], "moved_with_spin": false, "rise_in_the_cell's_pressure_from_start_to_top_GPa": 0.59}}], "run_times": ["a search for paths on the learned potential PET-MAD-S 1.6 (113 atoms): 5,171 s on 16 vCPUs (AMD EPYC).", "r²SCAN relaxations and elastic bands in our DFT code, for a guest in a void, 17 runs (113 atoms): 39 to 178 s each on one H200.", "searches for saddles and their ends with a learned potential, and not DFT, 7 runs (113 atoms): 68 to 250 s each on one shared H100.", "searches for lower electronic states, and single points in r²SCAN, PBEsol and RPBE, in our DFT code, 6 runs (113 atoms): 109 to 167 s each on one H200.", "a search for paths on the learned potential PET-MAD-S 1.6, 4 runs (113 atoms): 1,959 to 3,206 s each on 4 vCPUs (AMD EPYC).", "r²SCAN relaxation of an element's crystal in our DFT code (2 atoms): 12 s on 8 vCPUs (AMD EPYC).", "PBEsol relaxation of an element's crystal in our DFT code (2 atoms): 9 s on 8 vCPUs (AMD EPYC).", "RPBE relaxation of an element's crystal in our DFT code (2 atoms): 8 s on 8 vCPUs (AMD EPYC).", "searches for lower electronic states, and single points in r²SCAN, PBEsol and RPBE, in our DFT code, 3 runs (112 atoms): 42 to 48 s each on one H100."]}